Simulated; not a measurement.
{"formula": "Cu2CoSn3S8", "space_group": "R-3m", "property": "relaxed structure and formation energy", "method": {"name": "r²SCAN", "program": "dft", "known_error": "On magnetic metals in our tests, it missed measured formation enthalpies by 0.08 eV per atom and volumes by 2% on average. Its competing phases and elements may have used one too. Put on one zero, their energies agreed within 0.13 meV per atom in nine of ten, but about one magnetic run in fifty ended in another state."}, "notes": ["A learned potential took the relaxation's first steps, and DFT finished it. No distortion of lower symmetry was looked for, except any that an order of spins or orbitals brings, so the crystal may be unstable against one.", "The values with spin–orbit coupling rest on a further run, with no atom moved and the spins started along c. All the others leave it out.", "The hull is built from a list of measured and predicted phases of these elements, in the same method. Most of those were relaxed by a learned potential and then loosely by DFT, which in a few left the potential's cell as it was.", "In our tests the cohesive energies of 22 transition metals missed by 0.4 eV per atom on average, and a compound carries its elements' errors in proportion.", "A label such as S1 counts that element's sites, in the structure's order.", "Our list of phases has no other structure of this formula, so none was compared.", "The relaxed crystal is itself among the listed phases, one from the Materials Project.", "Without a U, r²SCAN can turn an insulating sulfide or selenide with moments into a metal, as r²SCAN did GaV₄S₈ in our tests, though most such metals had no gap in HSE06 either.", "r²SCAN can give a metal moments that are too large, or that the real one lacks, and can choose the wrong order."], "caution": "Some of these results are doubtful; see the notes after them.", "values": {"formation_energy_eV_per_atom": -0.479, "energy_above_hull_meV_per_atom": 2, "cohesive_energy_eV_per_atom": 3.76, "band_gap_eV": 0.0, "states_at_fermi_level_per_eV_per_atom": 0.24, "unenhanced_sommerfeld_coefficient_mJ_per_K2_per_mol_of_atoms": 0.57, "density_g_per_cm3": 4.88, "volume_Å3_per_atom": 19.41, "magnetic_order": "ferromagnetic", "kind_of_order_is_decided_in_this_method": true, "net_moment_μB_per_formula_unit": 1.0, "formation_energy_with_spin_orbit_eV_per_atom": -0.476, "band_gap_with_spin_orbit_eV": 0.0, "states_at_fermi_level_with_spin_orbit_per_eV_per_atom": 0.24, "dimensions_of_bonding": 3, "is_polar": false, "nearest_neighbours_Å": {"Cu–S": 2.31, "Co–S": 2.4, "Sn–S": 2.56}, "neighbours": {"Cu": "4 S (3 at 2.31 and 1 at 2.34 Å) [CuS₄ tetrahedron, angles 102 to 116°]", "Co": "6 S at 2.40 Å [CoS₆ octahedron]", "Sn": "6 S (4 at 2.56 and 2 at 2.59 Å) [SnS₆ octahedron, angles 83 to 97°]", "S1": "1 Cu at 2.34 Å and 3 Sn at 2.59 Å", "S2": "1 Cu at 2.31 Å, 1 Co at 2.40 Å and 2 Sn at 2.56 Å"}, "shortest_distances_of_other_pairs_Å": {"Co–Sn": 3.62, "Sn–Sn": 3.65}, "lowest_mixture_of_other_formulas": [{"formula": "Sn2S3", "space_group": "Pnma", "share_of_atoms": 0.357, "formation_energy_eV_per_atom": -0.491, "structure_is_from": "the Materials Project"}, {"formula": "Cu3SnS4", "space_group": "I-42m", "share_of_atoms": 0.286, "formation_energy_eV_per_atom": -0.435, "structure_is_from": "Alexandria"}, {"formula": "CuCo2S4", "space_group": "Fd-3m", "share_of_atoms": 0.25, "formation_energy_eV_per_atom": -0.516, "structure_is_from": "the Materials Project"}, {"formula": "SnS2", "space_group": "P-3m1", "share_of_atoms": 0.107, "formation_energy_eV_per_atom": -0.492, "structure_is_from": "the Materials Project"}], "energy_above_that_mixture_meV_per_atom": 2}, "structure": {"cell": {"a": 7.297, "c": 17.676}, "sites": [["Cu", "6c", 0, 0, 0.3844], ["Co", "3a", 0, 0, 0], ["Sn", "9d", 0.5, 0, 0.5], ["S", "6c", 0, 0, 0.2519], ["S", "18h", 0.1548, 0.8452, 0.0791]], "relaxed_in": "r²SCAN", "before_relaxation": {"source": "a calculated one from the Materials Project", "space_group": "R-3m", "cell": {"a": 7.332, "c": 17.895}, "sites": [["Cu", "6c", 0, 0, 0.3801], ["Co", "3a", 0, 0, 0], ["Sn", "9d", 0.5, 0, 0.5], ["S", "6c", 0, 0, 0.2508], ["S", "18h", 0.1533, 0.8467, 0.0772]]}}, "notes_on_the_results": {"notes": ["The states at the Fermi level are averaged over about 0.1 eV. Its bands overlap so little that this average may be what gives it most of them, so they and the Sommerfeld coefficient are only rough.", "Through its 4 S, Cu shares corners with 3 Co and 9 Sn. Through its 6 S, Co shares edges with 6 Sn, and corners with 6 Cu. Through its 6 S, Sn shares edges with 2 Co and 4 Sn, and corners with 6 Cu.", "The formation energy is relative to fcc Cu, ferromagnetic fcc Co (lower in r²SCAN than its usual form), grey Sn and orthorhombic S₈.", "The Co ions lie on a symmetry axis and, by a rough count from the net moment, may have their d level partly filled. Uniform strains that split it led to no clearly lower state, but no run started from a Jahn–Teller distortion that alternates from ion to ion. So r²SCAN could have missed a gap that needs such a distortion, or an order of the orbitals or charges.", "It has no gap, as the valence and conduction bands overlap, by at least 0.18 eV.", "With spin–orbit coupling it has no gap, as the valence and conduction bands, of both spins together, overlap by at least 0.17 eV. Without it there is none, as they overlap by at least 0.18 eV. The two overlaps come from different k-points, so a change in them needn't all be the coupling's."]}, "run_times": {"relaxation_and_ground_state": ["The learned potential PET-OMat, first guess at the structure, which DFT may not use (14 atoms): 12 s on 4 vCPUs (AMD EPYC).", "r²SCAN single point, 5 runs (14 atoms): from 13 s (6×6×6 k-mesh, light settings) to 22 s (4×4×4 k-mesh, spin-polarised, light settings) on 4 vCPUs (AMD EPYC), summing to 88 s.", "r²SCAN single point, 15 runs (spin-polarised): from 8 s (14 atoms, 6×6×6 k-mesh, light settings) to 92 s (56 atoms, 64 k-points, light settings) on 16 vCPUs (AMD EPYC), summing to 7.0 min.", "r²SCAN relaxation, 3 runs (spin-polarised): from 14 s (14 atoms, 5×5×5 k-mesh, 6 steps) to 55 s (28 atoms, 75 k-points, 5 steps) on 16 vCPUs (AMD EPYC), summing to 1.9 min.", "r²SCAN single point with band energies, 4 runs (14 atoms, 400 k-points, spin-polarised): from 15 s (bands at 22 k-points) to 54 s (bands at 289 k-points) on 16 vCPUs (AMD EPYC), summing to 2.0 min.", "r²SCAN single point with density of states (14 atoms, 4×4×4 k-mesh, 8×8×8 k-mesh for the density of states, spin-polarised): 14 s on 16 vCPUs (AMD EPYC).", "r²SCAN+SOC single point with density of states (14 atoms, 4×4×4 k-mesh, 8×8×8 k-mesh for the density of states): 1.7 min on 16 vCPUs (AMD EPYC).", "r²SCAN+SOC single point with band energies (14 atoms, 4×4×4 k-mesh, bands at 17 k-points): 64 s on 16 vCPUs (AMD EPYC).", "Together these used 3.8 vCPU-hours."]}}